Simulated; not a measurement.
{"formula": "Ca2Ag4Al5", "space_group": "Fmmm", "property": "relaxed structure and formation energy", "method": {"name": "r²SCAN", "program": "dft", "known_error": "On alloys and other crystals with few anions or none in our tests, it missed measured formation enthalpies by 0.05 eV per atom and volumes by 1.5% on average. Its competing phases and elements may have used any of our builds. Put on one zero, their energies agreed within 0.13 meV per atom in nine of ten, but about one magnetic run in fifty ended in another state."}, "notes": ["A learned potential took the relaxation's first steps, and DFT finished it. No distortion of lower symmetry was looked for, except any that an order of spins or orbitals brings, so the crystal may be unstable against one.", "The hull is built from a list of measured and predicted phases of these elements, in the same method. Most of those were relaxed by a learned potential and then loosely by DFT, which in a few left the potential's cell as it was.", "In our tests the cohesive energies of 22 transition metals missed by 0.4 eV per atom on average, and a compound carries its elements' errors in proportion.", "The states at the Fermi level are averaged over about 0.1 eV.", "A label such as Al1 counts that element's sites, in the structure's order.", "The formation energy is relative to fcc Ca, fcc Ag and fcc Al.", "Our list of phases has no other structure of this formula, so none was compared."], "structure": {"cell": {"a": 5.46, "b": 9.471, "c": 17.239}, "sites": [["Ca", "8i", 0, 0, 0.379], ["Ag", "16m", 0, 0.1634, 0.1297], ["Al", "4a", 0, 0, 0], ["Al", "8e", 0.25, 0.25, 0], ["Al", "8f", 0.25, 0.25, 0.25]], "relaxed_in": "r²SCAN", "before_relaxation": {"source": "a calculated one from the Alexandria database", "space_group": "Fmmm", "cell": {"a": 5.513, "b": 9.493, "c": 17.415}, "sites": [["Ca", "8i", 0, 0, 0.3808], ["Ag", "16m", 0, 0.1628, 0.13], ["Al", "4a", 0, 0, 0], ["Al", "8e", 0.25, 0.25, 0], ["Al", "8f", 0.25, 0.25, 0.25]]}}, "values": {"formation_energy_eV_per_atom": -0.246, "energy_above_hull_meV_per_atom": 55, "cohesive_energy_eV_per_atom": 3.3, "band_gap_eV": 0.0, "states_at_fermi_level_per_eV_per_atom": 0.26, "unenhanced_sommerfeld_coefficient_mJ_per_K2_per_mol_of_atoms": 0.61, "density_g_per_cm3": 4.82, "volume_Å3_per_atom": 20.26, "magnetic_order": "none", "dimensions_of_bonding": 3, "is_polar": false, "nearest_neighbours_Å": {"Ag–Al": 2.62, "Al–Al": 2.73, "Ca–Ag": 3.14}, "neighbours": {"Ca": "6 Ag (4 at 3.14 and 2 at 3.19 Å) and 10 Al (6 at 3.44 and 4 at 3.52 Å)", "Ag": "5 Al (2 at 2.62, 1 at 2.72 and 2 at 2.74 Å), 3 Ag (1 at 3.09 and 2 at 3.19 Å) and 3 Ca (2 at 3.14 and 1 at 3.19 Å)", "Al1": "4 Ag at 2.72 Å, 4 Al at 2.73 Å and 4 Ca at 3.44 Å [icosahedron]", "Al2": "4 Al at 2.73 Å, 4 Ag at 2.74 Å and 4 Ca at 3.44 Å [icosahedron]", "Al3": "4 Ag at 2.62 Å, 2 Al at 2.73 Å and 4 Ca at 3.52 Å"}, "lowest_mixture_of_other_formulas": [{"formula": "CaAg2Al3", "space_group": "P6/mmm", "share_of_atoms": 0.818, "formation_energy_eV_per_atom": -0.302, "structure_is_from": "Alexandria"}, {"formula": "Ca2Ag3Al", "space_group": "P6_3/mmc", "share_of_atoms": 0.091, "formation_energy_eV_per_atom": -0.317, "structure_is_from": "Alexandria"}, {"formula": "CaAg3Al2", "space_group": "Cmmm", "share_of_atoms": 0.091, "formation_energy_eV_per_atom": -0.275, "structure_is_by_analogy": true}], "energy_above_that_mixture_meV_per_atom": 55}, "notes_on_the_results": {"notes": ["No lower state came from starting with parallel spins."]}, "run_times": {"relaxation_and_ground_state": ["The learned potential PET-MAD, first guess at the structure, which DFT may not use (11 atoms): 15 s on 4 vCPUs (AMD EPYC).", "r²SCAN single point, 5 runs (11 atoms): from 13 s (160 k-points, light settings) to 26 s (405 k-points) on 4 vCPUs (AMD EPYC), summing to 95 s.", "r²SCAN relaxation (11 atoms, 192 k-points, 4 steps): 9 s on 16 vCPUs (AMD EPYC).", "r²SCAN single point with band energies (11 atoms, 240 k-points, bands at 200 k-points): 14 s on 16 vCPUs (AMD EPYC).", "Together these used 13 vCPU-minutes."]}}